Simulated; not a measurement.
{"formula": "Al2Te5", "space_group": "C2/m", "property": "point defect", "of": {"defect": "As on Te's site", "site": ["Te", "4i", 0.4116, 0, 0.1242]}, "method": {"name": "r²SCAN+rVV10 supercell at one k-point, searched from several starting structures in PBEsol, corrected for its size, and set against HSE06's band edges", "program": "VASP 6.6.1, with our DFT code for the band edges and the permittivity, and pydefect 0.10.1 for the correction", "known_error": "Twenty-four acceptors' levels were 0.26 eV from measured ones on average, and mostly too deep; formation energies were 0.5 eV off for Schottky and Frenkel pairs, nearly all in halides, and a like calculation of neutral oxygen vacancies was 0.8 eV off."}, "notes": ["Charges from +1 to −1 were calculated, in a supercell of 49 atoms whose images lie 9.9 Å apart. There, at one mean-value k-point, away from Γ, VASP relaxed nine defect structures with PBEsol, and then, with r²SCAN+rVV10, the best at each charge that the defect held. A relaxation stops, often at its first step in the second functional, once it is predicted to gain under 4 meV more in the first or 8 meV in the second, and that gain is counted. One that runs out of steps may have up to 50 meV left. The size correction (after Kumagai and Oba) uses a static permittivity of 8 to 55 by axis. Of three sites it is on the one that is lowest at a charge of −1, by 0.02 and 0.25 eV in PBEsol. Its other charges were started only there, and on another site its levels may differ.", "The remaining notes are on the crystal's structure and ground state.", "Without spin–orbit coupling, a narrow gap in r²SCAN+rVV10 of a compound of Sb, Te, Hg or Tl can be too wide as well as too narrow."], "caution": "Some of these results are doubtful; see the notes after them.", "structure": {"cell": {"a": 13.705, "b": 4.168, "c": 9.945, "beta": 126.79}, "sites": [["Al", "4i", 0.3726, 0, 0.5972], ["Te", "2a", 0, 0, 0], ["Te", "4i", 0.182, 0, 0.607], ["Te", "4i", 0.4116, 0, 0.1242]], "relaxed_in": "r²SCAN+rVV10", "starting_structure": "a calculated one from the Materials Project"}, "values": {"host_band_gap_eV": 1.43, "stable_charges": [0, -1], "transition_levels": [{"charges": "0/-1", "above_valence_band_eV": 0.04, "below_conduction_band_eV": 1.38, "kind": "probably a shallow acceptor"}], "formation_energy_with_fermi_level_at_valence_band_top_eV": {"0": 1.09, "-1": 1.14}, "formation_energy_with_fermi_level_in_mid_gap_eV": 0.42, "growth_for_these_energies": {"favours_the_defect": "most", "chemical_potentials_from_elements_at_0_K_eV": {"As": 0.0, "Te": -0.03}, "in_equilibrium_with": ["elemental As", "solid Al₂Te₃ from the Materials Project"]}, "unpaired_electrons": {"0": 1, "-1": 0}}, "ground_state": {"method": "r²SCAN+rVV10", "program": "our DFT code", "energy_above_hull_meV_per_atom": 0, "magnetic_order": "none"}, "notes_on_the_results": {"notes": ["Aligned by the mean electrostatic potential, HSE06's valence-band top lies 0.19 eV below r²SCAN+rVV10's, and its conduction-band bottom 0.07 eV above r²SCAN+rVV10's, whose gap is 1.16 eV with the supercell's settings. These values leave out spin–orbit coupling, which narrows the ground state's gap by 0.03 eV. Unless it is said below, a deep level stays put while those edges move, so its depth changes by that edge's shift.", "At a charge of 0 the hole has a wide orbital made of the band's own states, so that hole's energy is counted from the valence-band top, and moves with it from r²SCAN to HSE06.", "At a charge of −1, it has 1 Al at 2.42 Å and 2 Te at 2.71 Å, where Te had 1 Al at 2.57 Å and 2 Te at 3.02 Å. At a charge of 0, with one unpaired electron and 61% of the atoms' spin on seven Te and one As, it has 1 Al at 2.43 Å and 2 Te at 2.71 Å, where Te had 1 Al at 2.57 Å and 2 Te at 3.02 Å.", "With the Fermi level at the valence-band top, the formation energy is 1.23 eV at a charge of +1. By these runs that charge is never stable, and in a larger cell the defect may not keep it.", "With the Fermi level less than 0.29 eV below the conduction-band bottom its energy is below zero, so it would form until it had pushed the Fermi level back.", "The level (0/−1) is probably shallow, since nearly all of its depth is the correction for the cell's size. Only the nearest neighbours are listed, so longer bonds may be left out."]}, "run_times": {"this_property": ["Our DFT code, r²SCAN single point, 2 runs (7 atoms): 9 s (48 k-points) and 14 s (180 k-points) on 4 vCPUs (AMD EPYC).", "Our DFT code, r²SCAN single point with band energies, 4 runs (7 atoms): from 9 s (48 k-points, bands at 10 k-points) to 16 s (48 k-points, bands at 61 k-points) on 4 vCPUs (AMD EPYC), summing to 54 s.", "Our DFT code, HSE06 single point with band energies (7 atoms, 81 k-points, bands at 8 k-points): 2.5 min on 16 vCPUs (AMD EPYC).", "Our DFT code, r²SCAN DFPT Γ-point phonons, permittivity and Born charges with their ground state (7 atoms, 81 k-points, 192-point k-mesh for the density and further k-points of its own for the field's response): 77 s on 16 vCPUs (AMD EPYC).", "pydefect, finite-size charge corrections, 8 runs: 2 to 3 s each on 4 vCPUs, summing to 21 s.", "Its runs, timed or not, include those on the perfect crystal, and any on an element, but not those behind its hull of competing phases."]}}